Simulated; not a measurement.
{"formula": "RbNa2BiF6", "space_group": "R3", "property": "band gap", "method": {"name": "HSE06, without phonons or spin–orbit coupling, but for the values that name the coupling", "program": "dft", "known_error": "In our tests on 56 compounds of Tl, Pb or Bi, HSE06 without spin–orbit coupling missed the measured gap by 0.5 eV on average, and was usually too wide."}, "notes": ["HSE06's band edges were sought on its k-mesh, at points where the ground state's bands lie at or near their edges, and where its own levels pointed to a narrower gap. So a place that symmetry doesn't fix is usually taken from those bands, and is only rough.", "The change that spin–orbit coupling makes to the gap is from HSE06 made self-consistent with it.", "In our tests on 16 gaps under 4 eV, HSE06 with the coupling was 0.2 eV narrower than measured on average, and it can be 1 eV narrower in an ionic crystal.", "Coordinates of k are in the reciprocal axes of the conventional cell."], "values": {"band_gap_eV": 6.32, "gap_type": "indirect", "valence_top_at": "near k = (0, 0.38, 1.37)", "conduction_bottom_at": "zone-boundary point k = (0, 0, 1.5)", "least_direct_gap_eV": 6.37, "least_direct_gap_at": "zone-boundary point k = (0, 0, 1.5)", "band_gap_with_spin_orbit_eV": 5.72, "least_direct_gap_with_spin_orbit_eV": 5.78}, "structure": {"cell": {"a": 6.12, "c": 15.097}, "sites": [["Rb", "3a", 0, 0, 0], ["Na", "3a", 0, 0, 0.2307], ["Na", "3a", 0, 0, 0.7443], ["Bi", "3a", 0, 0, 0.526], ["F", "9b", 0.0327, 0.3322, 0.8164], ["F", "9b", 0.1232, 0.7416, 0.2953]], "relaxed_in": "r²SCAN", "starting_structure": "a calculated one from the Alexandria database"}, "ground_state": {"method": "r²SCAN", "program": "dft", "energy_above_hull_meV_per_atom": 16, "band_gap_eV": 5.38, "band_gap_with_spin_orbit_eV": 4.79, "magnetic_order": "none"}, "run_times": {"this_property": ["HSE06 single point with band energies, 2 runs (10 atoms, 3×3×3 k-mesh): 12 s (bands at 5 k-points) and 21 s (bands at 4 k-points) on 16 vCPUs.", "HSE06+SOC single point with band energies (10 atoms, 3×3×3 k-mesh, bands at 4 k-points): 2.1 min on 16 vCPUs (Intel Xeon).", "Together these used 42 vCPU-minutes."]}}